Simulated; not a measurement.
{"formula": "Pb2ZrTiO6", "space_group": "P4mm", "property": "point defect", "of": {"defect": "Sm on Pb's site"}, "method": {"name": "r²SCAN supercell at one k-point, searched from several starting structures in PBEsol, corrected for its size, and set against HSE06's band edges, with the 4f electrons of Sm held in the core, as many as Sm³⁺ has", "program": "VASP 6.6.1, with our DFT code for the band edges and the permittivity, and pydefect 0.10.1 for the correction", "known_error": "This sort of defect wasn't checked systematically, but donors' levels deeper than 0.1 eV were 0.4 eV from measured ones on average, and anion vacancies' 0.6 eV; any level at which the 4f shell of Sm gains or loses an electron is missing, and so is any charge that needs one; formation energies were 0.5 eV off for Schottky and Frenkel pairs, nearly all in halides, and a like calculation of neutral oxygen vacancies was 0.8 eV off."}, "notes": ["Charges from +1 to −1 were calculated, in a supercell of 80 atoms whose images lie 11.3 Å apart. There, at one mean-value k-point, away from Γ, VASP relaxed seven defect structures with PBEsol, and then, with r²SCAN, the best at each charge that the defect held. A relaxation stops, often at its first step in the second functional, once it is predicted to gain under 4 meV more in the first or 8 meV in the second, and that gain is counted. One that runs out of steps may have up to 50 meV left. The size correction (after Kumagai and Oba) uses a static permittivity of 20 to 161 by axis.", "Only the nearest neighbours are listed, so longer bonds may be left out. In such a compound of Pb and Ti, HSE06's gap may be too wide as well as too narrow, and the levels' depths err with it. The edges' error also passes into the formation energies of charged states, and of those with a shallow or localised carrier.", "The remaining notes are on the crystal's structure and ground state.", "The gap in r²SCAN is typically 20 to 30% too narrow, by our tests.", "With spin–orbit coupling a gap in r²SCAN is usually too narrow, so it needn't be nearer the real one than the gap without."], "caution": "Some of these results are doubtful; see the notes after them.", "structure": {"cell": {"a": 5.646, "c": 4.324}, "sites": [["Pb", "2c", 0.5, 0, 0], ["Zr", "1a", 0, 0, 0.4384], ["Ti", "1b", 0.5, 0.5, 0.4486], ["O", "1a", 0, 0, 0.8948], ["O", "1b", 0.5, 0.5, 0.8516], ["O", "4d", 0.2584, 0.2584, 0.3537]], "relaxed_in": "r²SCAN", "starting_structure": "a calculated one from the Materials Project"}, "values": {"host_band_gap_eV": 3.47, "stable_charges": [1], "further_charges_may_be_stable": true, "transition_levels": [], "formation_energy_with_fermi_level_at_valence_band_top_eV": {"+1": -1.69}, "formation_energy_with_fermi_level_in_mid_gap_eV": 0.05, "growth_for_these_energies": {"favours_the_defect": "most", "chemical_potentials_from_elements_at_0_K_eV": {"Sm": -6.0, "Pb": 0.0}, "in_equilibrium_with": ["the phases into which the crystal would decompose, in its place", "elemental Pb", "solid PbO from the Materials Project", "solid ZrO₂ from the Materials Project", "solid Sm₂Ti₂O₇ (structure by analogy)"]}}, "ground_state": {"method": "r²SCAN", "program": "our DFT code", "energy_above_hull_meV_per_atom": 21, "magnetic_order": "none"}, "notes_on_the_results": {"notes": ["Aligned by the mean electrostatic potential, HSE06's valence-band top lies 0.41 eV below r²SCAN's, and its conduction-band bottom 0.27 eV above r²SCAN's, whose gap is 2.79 eV with the supercell's settings. These values leave out spin–orbit coupling, which narrows the ground state's gap by 0.18 eV. Unless it is said below, a deep level stays put while those edges move, so its depth changes by that edge's shift.", "It isn't known whether the defect can turn negative.", "At a charge of +1, it has 8 O at 2.46 to 2.55 Å, where Pb had 8 O at 2.52 to 2.90 Å. At a charge of 0 the defect has the localised electron. 84% of its orbital is on one Ti. The Ti's 6 bonds to O, of 1.76 to 2.71 Å, lengthen by between 0.05 and 0.10 Å.", "These energies put the crystal 21 meV per atom above its competing phases of other formulas, which is within the functional's error, so it is taken as level with them, which narrows the chemical potentials' range or fixes them.", "The following capture's numbers are only for information, and aren't settled, since the energy of one of its two charges isn't. At a charge of 0 the defect can capture a hole from the valence-band top, which frees 3.08 eV. The atoms then move, by 2.0 amu^½ Å in mass-weighted distance, and give 0.75 eV to phonons, so the emission peaks at 2.33 eV. Of that relaxation, 0.29 eV is the correction for the cell's size, mostly for the ions' polarisation beyond it. The motion and its forces are only those within the cell. By the forces that set off that motion, the phonons' mean energy is 77 meV, and so the Huang–Rhys factor is 9.7. That makes the band 0.57 eV wide at half its height in the cold, and 0.60 eV at 300 K. The two states' parabolas cross 1.8 eV up, which is the classical barrier to capture without light. Any error in HSE06's gap passes into these energies.", "The 4f electrons of Sm are held in the core, so any band edge, level or trapping that they would bring is left out. At a charge of −1 the extra electrons spread widely from each of the search's usual starting structures that settled in PBEsol, whose conduction band lies too low. So three distorted starting structures were relaxed again at a k-point where that band lies 0.41 eV higher. None gave a settled structure with those electrons localised in the gap. A DX centre isn't ruled out.", "An electron traps itself beside it by 0.39 eV, and in the perfect crystal by 0.32 eV, so the defect hardly binds it, and the energy and levels at a charge of 0 aren't counted.", "These numbers aren't settled, and are only for information. With the Fermi level at the valence-band top, the formation energy came out at 1.40 eV at a charge of 0. A localised carrier's energy is from an orbital of the distorted cell without it, and moves with its band edge from r²SCAN to HSE06. Counted from the valence-band top, the runs put the level (+1/0) at 3.08 eV.", "O₂ is taken as no richer than at 1000 K and 1 bar, and all else is at 0 K. With the Fermi level less than 1.69 eV above the valence-band top its energy is below zero, so it would form until it had pushed the Fermi level back."]}, "run_times": {"this_property": ["Our DFT code, r²SCAN single point (10 atoms, 72 k-points): 4 s on 4 vCPUs (AMD EPYC 9R45).", "Our DFT code, HSE06 single point with band energies (10 atoms, 64 k-points, bands at 2 k-points): 24 s on 16 vCPUs (Intel Xeon 6975P-C).", "Our DFT code, r²SCAN single point with band energies (10 atoms, 175 k-points, bands at 4 k-points): 6 s on 4 vCPUs (AMD EPYC).", "Our DFT code, r²SCAN DFPT Γ-point phonons, permittivity and Born charges with their ground state (10 atoms, 72 k-points, further k-points of its own for the field's response): 61 s on 4 vCPUs (Intel Xeon 6975P-C).", "Our DFT code, r²SCAN DFPT Γ-point phonons with their ground state (10 atoms, 250 k-points): 62 s on 4 vCPUs (Intel Xeon 6975P-C).", "pydefect, finite-size charge corrections, 14 runs: 2 to 5 s each on 4 vCPUs, summing to 41 s.", "Its runs, timed or not, include those on the perfect crystal, and any on an element, but not those behind its hull of competing phases."]}}